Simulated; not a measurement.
{"series": "AlN with 4 X on cation sites and 4 Si on cation sites, in a cell of 48 formula units, stress-free", "what_changes": "the element X", "about": "These values are gathered from the members' own records, and the series may have further members that aren't given here. A pair of members is compared in the methods that have both. The methods disagree on it if two put it in opposite orders, each by more than any stated margin, and it's otherwise too close to tell if one is within that margin. Signs are counted likewise. A percentage is null where the mean size is within the margin. Agreement between methods doesn't show that they're right.", "quantities": [{"quantity": "the rock salt phase's energy over the wurtzite phase's, in meV per formula unit", "methods_and_checks": ["DFT, from structures that the learned potential PET-MAD proposed. Each semilocal functional has its own relaxations, and any other method is a single point on those of r²SCAN+rVV10. Rock salt's cations are always quasi-random. The nearest checks against measurements follow, for r²SCAN+rVV10. The dopant's share past which rock salt is lower than wurtzite, against where it first appears in films: 33% off on 4 values (mark 25%). This missed our marks. It's 49% against 35 to 40% in AlScN, 37% against 58% in ZnMgO, and 19% against 30% in AlCrN."], "members": [{"member": "Mg", "r²SCAN+rVV10": 292.3, "r²SCAN": 334.1, "PBEsol": 199.1, "LDA": 182.4, "HSE06": 283.8}, {"member": "Ca", "r²SCAN+rVV10": 345.5, "r²SCAN": 388.0, "PBEsol": 242.5, "LDA": 227.7, "HSE06": 341.2}, {"member": "Zn", "r²SCAN+rVV10": 380.6, "r²SCAN": 423.1, "PBEsol": 286.3, "LDA": 275.4, "HSE06": 371.9}, {"member": "Be", "r²SCAN+rVV10": 370.0, "r²SCAN": 409.3, "PBEsol": 270.0, "LDA": 257.5, "HSE06": 356.8}, {"member": "Sr", "r²SCAN+rVV10": 455.5, "r²SCAN": 489.9, "PBEsol": 352.5, "LDA": 347.6, "HSE06": 449.6}], "agreement": {"margin": 2.0, "all methods": {"on_each_member's_sign": {"agree": 5, "disagree": 0}, "on_each_pair's_order": {"agree": 10, "disagree": 0}}, "r²SCAN against r²SCAN+rVV10": {"on_each_member's_sign": {"agree": 5, "disagree": 0}, "on_each_pair's_order": {"agree": 10, "disagree": 0}, "mean_difference": 40.1, "mean_absolute_difference_as_percent_of_the_mean_size": 10.9, "mean_absolute_difference_in_changes_between_members_as_percent_of_their_mean_size": 5.4}, "PBEsol against r²SCAN+rVV10": {"on_each_member's_sign": {"agree": 5, "disagree": 0}, "on_each_pair's_order": {"agree": 10, "disagree": 0}, "mean_difference": -98.7, "mean_absolute_difference_as_percent_of_the_mean_size": 26.8, "mean_absolute_difference_in_changes_between_members_as_percent_of_their_mean_size": 7.8}, "LDA against r²SCAN+rVV10": {"on_each_member's_sign": {"agree": 5, "disagree": 0}, "on_each_pair's_order": {"agree": 10, "disagree": 0}, "mean_difference": -111.0, "mean_absolute_difference_as_percent_of_the_mean_size": 30.0, "mean_absolute_difference_in_changes_between_members_as_percent_of_their_mean_size": 8.2}, "HSE06 against r²SCAN+rVV10": {"on_each_member's_sign": {"agree": 5, "disagree": 0}, "on_each_pair's_order": {"agree": 10, "disagree": 0}, "mean_difference": -8.12, "mean_absolute_difference_as_percent_of_the_mean_size": 2.2, "mean_absolute_difference_in_changes_between_members_as_percent_of_their_mean_size": 5.7}}}, {"quantity": "the wurtzite phase's gap, in eV", "methods_and_checks": ["DFT, from structures that the learned potential PET-MAD proposed. Each semilocal functional has its own relaxations, and any other method is a single point on those of r²SCAN+rVV10. The gap counts a defect's level. The nearest checks against measurements follow. The HSE06 gap, against AlScN, AlBN, AlYN and ZnMgO films: 12% off on 13 values (mark 10%); the changes are 39% off; 7 of 8 go the right way. This missed our marks."], "members": [{"member": "Mg", "r²SCAN+rVV10": 4.18, "r²SCAN": 4.19, "PBEsol": 3.47, "LDA": 3.72, "HSE06": 4.96}, {"member": "Ca", "r²SCAN+rVV10": 3.6, "r²SCAN": 3.6, "PBEsol": 2.96, "LDA": 3.19, "HSE06": 4.39}, {"member": "Zn", "r²SCAN+rVV10": 3.85, "r²SCAN": 3.86, "PBEsol": 3.2, "LDA": 3.44, "HSE06": 4.69}, {"member": "Be", "r²SCAN+rVV10": 4.51, "r²SCAN": 4.52, "PBEsol": 3.78, "LDA": 4.01, "HSE06": 5.28}, {"member": "Sr", "r²SCAN+rVV10": 3.34, "r²SCAN": 3.35, "PBEsol": 2.71, "LDA": 2.94, "HSE06": 4.12}], "agreement": {"margin": 0.03, "all methods": {"on_each_member's_sign": {"agree": 5, "disagree": 0}, "on_each_pair's_order": {"agree": 10, "disagree": 0}}, "r²SCAN against r²SCAN+rVV10": {"on_each_member's_sign": {"agree": 5, "disagree": 0}, "on_each_pair's_order": {"agree": 10, "disagree": 0}, "mean_difference": 0.008, "mean_absolute_difference_as_percent_of_the_mean_size": 0.2, "mean_absolute_difference_in_changes_between_members_as_percent_of_their_mean_size": 0.7}, "PBEsol against r²SCAN+rVV10": {"on_each_member's_sign": {"agree": 5, "disagree": 0}, "on_each_pair's_order": {"agree": 10, "disagree": 0}, "mean_difference": -0.672, "mean_absolute_difference_as_percent_of_the_mean_size": 17.2, "mean_absolute_difference_in_changes_between_members_as_percent_of_their_mean_size": 9.2}, "LDA against r²SCAN+rVV10": {"on_each_member's_sign": {"agree": 5, "disagree": 0}, "on_each_pair's_order": {"agree": 10, "disagree": 0}, "mean_difference": -0.436, "mean_absolute_difference_as_percent_of_the_mean_size": 11.2, "mean_absolute_difference_in_changes_between_members_as_percent_of_their_mean_size": 8.6}, "HSE06 against r²SCAN+rVV10": {"on_each_member's_sign": {"agree": 5, "disagree": 0}, "on_each_pair's_order": {"agree": 10, "disagree": 0}, "mean_difference": 0.792, "mean_absolute_difference_as_percent_of_the_mean_size": 20.3, "mean_absolute_difference_in_changes_between_members_as_percent_of_their_mean_size": 5.1}}}, {"quantity": "the barrier to uniform reversal by the layered hexagonal structure, in meV per formula unit", "methods_and_checks": ["DFT, from structures that the learned potential PET-MAD proposed. Each semilocal functional has its own relaxations, and any other method is a single point on those of r²SCAN+rVV10. A barrier is its top over the starting state, so it leaves out the larger climb from any lower structure on the way. Barriers have no measured values. The nearest checks against measurements follow, for r²SCAN+rVV10. The steepest slope of a uniform reversal's energy against its polarisation, in stress-free cells, against alloy films' coercive fields: 4.0 times as large on 9 values (mark 50%). This missed our marks. In clamped AlScN it's 6 times. Films switch by nuclei and moving walls. That slope's relative changes, against those of coercive fields: the changes are 39% off; 12 of 14 go the right way. This met our marks."], "members": [{"member": "Mg", "r²SCAN+rVV10": 220.4, "r²SCAN": 229.3, "PBEsol": 187.3, "LDA": 185.3, "HSE06": 217.8}, {"member": "Ca", "r²SCAN+rVV10": 249.0, "r²SCAN": 258.5, "PBEsol": 206.5, "LDA": 204.1, "HSE06": 246.1}, {"member": "Zn", "r²SCAN+rVV10": 258.6, "r²SCAN": 268.1, "PBEsol": 222.3, "LDA": 222.2, "HSE06": 254.9}, {"member": "Be", "r²SCAN+rVV10": 241.5, "r²SCAN": 250.5, "PBEsol": 206.2, "LDA": 204.7, "HSE06": 238.1}, {"member": "Sr", "r²SCAN+rVV10": 320.8, "r²SCAN": 329.8, "PBEsol": 268.4, "LDA": 269.9, "HSE06": 313.9}], "agreement": {"margin": 2.0, "all methods": {"on_each_member's_sign": {"agree": 5, "disagree": 0}, "on_each_pair's_order": {"agree": 9, "disagree": 0, "too_close_to_tell": 1}}, "r²SCAN against r²SCAN+rVV10": {"on_each_member's_sign": {"agree": 5, "disagree": 0}, "on_each_pair's_order": {"agree": 10, "disagree": 0}, "mean_difference": 9.18, "mean_absolute_difference_as_percent_of_the_mean_size": 3.6, "mean_absolute_difference_in_changes_between_members_as_percent_of_their_mean_size": 0.8}, "PBEsol against r²SCAN+rVV10": {"on_each_member's_sign": {"agree": 5, "disagree": 0}, "on_each_pair's_order": {"agree": 9, "disagree": 0, "too_close_to_tell": 1}, "mean_difference": -39.9, "mean_absolute_difference_as_percent_of_the_mean_size": 15.5, "mean_absolute_difference_in_changes_between_members_as_percent_of_their_mean_size": 21.0}, "LDA against r²SCAN+rVV10": {"on_each_member's_sign": {"agree": 5, "disagree": 0}, "on_each_pair's_order": {"agree": 9, "disagree": 0, "too_close_to_tell": 1}, "mean_difference": -40.8, "mean_absolute_difference_as_percent_of_the_mean_size": 15.8, "mean_absolute_difference_in_changes_between_members_as_percent_of_their_mean_size": 18.4}, "HSE06 against r²SCAN+rVV10": {"on_each_member's_sign": {"agree": 5, "disagree": 0}, "on_each_pair's_order": {"agree": 10, "disagree": 0}, "mean_difference": -3.9, "mean_absolute_difference_as_percent_of_the_mean_size": 1.5, "mean_absolute_difference_in_changes_between_members_as_percent_of_their_mean_size": 4.3}}}, {"quantity": "the barrier on the lowest free path found, in meV per formula unit", "methods_and_checks": ["DFT, from structures that the learned potential PET-MAD proposed. Each semilocal functional has its own relaxations, and any other method is a single point on those of r²SCAN+rVV10. A barrier is its top over the starting state, so it leaves out the larger climb from any lower structure on the way. On a free path the rows of atoms needn't reverse in step, so its barrier depends on the cell's size. The main method is r²SCAN+rVV10. The other methods have only the saddle that is highest in the main one. Barriers have no measured values. The nearest checks against measurements follow, for r²SCAN+rVV10. The steepest slope of a uniform reversal's energy against its polarisation, in stress-free cells, against alloy films' coercive fields: 4.0 times as large on 9 values (mark 50%). This missed our marks. In clamped AlScN it's 6 times. Films switch by nuclei and moving walls. That slope's relative changes, against those of coercive fields: the changes are 39% off; 12 of 14 go the right way. This met our marks."], "members": [{"member": "Mg", "r²SCAN+rVV10": 86.3, "r²SCAN": 82.8, "PBEsol": 84.3, "LDA": 87.4, "HSE06": 83.2}, {"member": "Ca", "r²SCAN+rVV10": 79.9, "r²SCAN": 76.9, "PBEsol": 76.1, "LDA": 79.0, "HSE06": 76.4}, {"member": "Zn", "r²SCAN+rVV10": 90.2, "r²SCAN": 86.5, "PBEsol": 86.8, "LDA": 90.5, "HSE06": 86.6}, {"member": "Be", "r²SCAN+rVV10": 77.8, "r²SCAN": 74.2, "PBEsol": 77.0, "LDA": 80.2, "HSE06": 75.1}, {"member": "Sr", "r²SCAN+rVV10": 79.7, "r²SCAN": 77.0, "PBEsol": 75.1, "LDA": 77.7, "HSE06": 76.0}], "agreement": {"margin": 2.0, "all methods": {"on_each_member's_sign": {"agree": 5, "disagree": 0}, "on_each_pair's_order": {"agree": 7, "disagree": 1, "too_close_to_tell": 2}}, "r²SCAN against r²SCAN+rVV10": {"on_each_member's_sign": {"agree": 5, "disagree": 0}, "on_each_pair's_order": {"agree": 8, "disagree": 0, "too_close_to_tell": 2}, "mean_difference": -3.3, "mean_absolute_difference_as_percent_of_the_mean_size": 4.0, "mean_absolute_difference_in_changes_between_members_as_percent_of_their_mean_size": 8.3}, "PBEsol against r²SCAN+rVV10": {"on_each_member's_sign": {"agree": 5, "disagree": 0}, "on_each_pair's_order": {"agree": 7, "disagree": 0, "too_close_to_tell": 3}, "mean_difference": -2.92, "mean_absolute_difference_as_percent_of_the_mean_size": 3.5, "mean_absolute_difference_in_changes_between_members_as_percent_of_their_mean_size": 29.9}, "LDA against r²SCAN+rVV10": {"on_each_member's_sign": {"agree": 5, "disagree": 0}, "on_each_pair's_order": {"agree": 7, "disagree": 0, "too_close_to_tell": 3}, "mean_difference": 0.18, "mean_absolute_difference_as_percent_of_the_mean_size": 1.6, "mean_absolute_difference_in_changes_between_members_as_percent_of_their_mean_size": 34.4}, "HSE06 against r²SCAN+rVV10": {"on_each_member's_sign": {"agree": 5, "disagree": 0}, "on_each_pair's_order": {"agree": 7, "disagree": 0, "too_close_to_tell": 3}, "mean_difference": -3.32, "mean_absolute_difference_as_percent_of_the_mean_size": 4.0, "mean_absolute_difference_in_changes_between_members_as_percent_of_their_mean_size": 8.0}}}, {"quantity": "the polarisation that reverses by the layered hexagonal structure, in μC/cm²", "methods_and_checks": ["DFT, from structures that the learned potential PET-MAD proposed. Each semilocal functional has its own relaxations, and any other method is a single point on those of r²SCAN+rVV10. The nearest checks against measurements follow, for r²SCAN+rVV10. The polarisation, against the remanent one of AlScN, AlBN, AlYN, AlGdN, GaScN and ZnMgO films: 7% off on 15 values (mark 10%); the changes are 37% off; 6 of 6 go the right way. This met our marks."], "members": [{"member": "Mg", "r²SCAN+rVV10": 135.2, "r²SCAN": 135.0, "PBEsol": 134.0, "LDA": 136.2}, {"member": "Ca", "r²SCAN+rVV10": 132.8, "r²SCAN": 132.6, "PBEsol": 131.7, "LDA": 133.8}, {"member": "Zn", "r²SCAN+rVV10": 136.5, "r²SCAN": 136.2, "PBEsol": 135.5, "LDA": 137.7}, {"member": "Be", "r²SCAN+rVV10": 137.8, "r²SCAN": 137.5, "PBEsol": 136.7, "LDA": 138.9}, {"member": "Sr", "r²SCAN+rVV10": 131.5, "r²SCAN": 131.1, "PBEsol": 130.5, "LDA": 132.5}], "agreement": {"margin": 0.3, "all methods": {"on_each_member's_sign": {"agree": 5, "disagree": 0}, "on_each_pair's_order": {"agree": 10, "disagree": 0}}, "r²SCAN against r²SCAN+rVV10": {"on_each_member's_sign": {"agree": 5, "disagree": 0}, "on_each_pair's_order": {"agree": 10, "disagree": 0}, "mean_difference": -0.28, "mean_absolute_difference_as_percent_of_the_mean_size": 0.2, "mean_absolute_difference_in_changes_between_members_as_percent_of_their_mean_size": 3.1}, "PBEsol against r²SCAN+rVV10": {"on_each_member's_sign": {"agree": 5, "disagree": 0}, "on_each_pair's_order": {"agree": 10, "disagree": 0}, "mean_difference": -1.08, "mean_absolute_difference_as_percent_of_the_mean_size": 0.8, "mean_absolute_difference_in_changes_between_members_as_percent_of_their_mean_size": 3.1}, "LDA against r²SCAN+rVV10": {"on_each_member's_sign": {"agree": 5, "disagree": 0}, "on_each_pair's_order": {"agree": 10, "disagree": 0}, "mean_difference": 1.06, "mean_absolute_difference_as_percent_of_the_mean_size": 0.8, "mean_absolute_difference_in_changes_between_members_as_percent_of_their_mean_size": 3.1}}}]}